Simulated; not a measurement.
{"formula": "CoP3", "space_group": "Im-3", "property": "relaxed structure and ground state", "method": {"name": "B3LYP", "program": "dft", "in_general": "The crystal is relaxed with density functional theory in a plane-wave PAW code, using B3LYP, a hybrid functional that was fitted to molecules, with a fifth of exact exchange, with spin. DFT starts from a learned potential's guess (PET-MAD or PET-OMat) where that lies near the starting structure, and from the starting structure too where the guess goes far. A few collinear magnetic orders are tried wherever a moment survives, and the relaxation keeps the starting symmetry unless such an order lowers it. All this is at 0 K, for perfectly ordered crystals, without zero-point energy, spin–orbit coupling, a Hubbard U or long-range dispersion forces. Here r²SCAN relaxes each crystal first and searches its magnetic orders. B3LYP then relaxes it again on a coarser k-mesh, and its energy is corrected to the usual mesh by the change that r²SCAN shows between the two. In HSE06, where we tested it, that leaves an error of about 2 meV per atom in an insulator, and up to 20 in a metal. Where both functionals give a crystal no moments and a gap of over 0.15 eV, and r²SCAN shows that the coarser mesh displaces its structure, that is corrected in the same way.", "caveats": ["The hcp Co that was compared keeps the crystal's symmetry. In our tests in HSE06, a state of its d orbitals with lower symmetry lay up to 0.11 eV per atom below that, though still above fcc Co.", "If this gap lies between the filled and the empty d levels of Co, a hybrid may overstate it, since in pyrite HSE06 sets such levels over 1 eV farther apart than GW does (Zhang and Jiang, 2021, Front. Chem. 9, 747972)."]}, "notes": ["The hcp Co that was compared keeps the crystal's symmetry. In our tests in HSE06, a state of its d orbitals with lower symmetry lay up to 0.11 eV per atom below that, though still above fcc Co."], "structure": {"cell": {"a": 7.793}, "sites": [["Co", "8c", 0.25, 0.25, 0.25], ["P", "24g", 0, 0.1435, 0.3495]], "relaxed_in": "B3LYP", "starting_structure": "a measured one from the Crystallography Open Database", "before_relaxation": {"space_group": "Im-3", "cell": {"a": 7.711}, "sites": [["Co", "8c", 0.25, 0.25, 0.25], ["P", "24g", 0, 0.1451, 0.349]]}}, "values": {"volume_Å3_per_atom": 14.79, "density_g_per_cm3": 4.26, "formation_energy_eV_per_atom": -0.381, "band_gap_eV": 0.59, "least_direct_gap_eV": 0.85, "magnetic_order": "none"}, "measured": ["Measured at an unlisted temperature: a = 7.711 Å (Jeitschko et al., Zeitschrift für anorganische und allgemeine Chemie 626, 1112, 2000; COD 1526482). The relaxed volume is 3.2% larger. In the measured cell, the relaxed fractional coordinates put every atom within 0.02 Å of its measured place."], "notes_on_the_results": {"notes": ["Relaxed CoP₃: space group Im-3, 16 atoms in the primitive cell, 14.79 Å³ per atom, 4.26 g/cm³", "Neighbours: Co has 6 P at 2.26 Å [CoP₆ octahedron, angles 84 to 96°]. P has 2 P at 2.24 and 2.35 Å and 2 Co at 2.26 Å. The shortest Co–Co distance is 3.90 Å.", "Formation energy: −0.381 eV per atom, from ferromagnetic fcc Co (space group Fm-3m; B3LYP puts this form 191 meV per atom lower than hcp Co) and black P (space group Cmce; measured enthalpies start from red P or else from white P, which lies higher).", "Magnetism: no moments. No lower state with moments came from a search in r²SCAN, or from a start with high spins in B3LYP.", "r²SCAN had relaxed the crystal to 14.21 Å³ per atom.", "Band gap (B3LYP): 0.59 eV, indirect, from Γ to H. The least direct gap is 0.85 eV, at Γ. If this gap lies between the filled and the empty d levels of Co, a hybrid may overstate it, since in pyrite HSE06 sets such levels over 1 eV farther apart than GW does (Zhang and Jiang, 2021, Front. Chem. 9, 747972). On this structure r²SCAN has no gap."]}, "run_times": {"this_calculation": ["r²SCAN single point, 7 runs (16 atoms): from 3 s (4×4×4 k-mesh) to 40 s (6×6×6 k-mesh, spin-polarised, light settings) on 4 vCPUs, summing to 96 s.", "r²SCAN relaxation (16 atoms, 6×6×6 k-mesh, 4 steps): 15 s on 4 vCPUs (AMD EPYC 9R45).", "B3LYP single point, 4 runs (16 atoms, 4×4×4 k-mesh): from 24 s to 68 s (spin-polarised) on 16 vCPUs, summing to 2.8 min.", "B3LYP relaxation (16 atoms, 4×4×4 k-mesh, 5 steps): 3.2 min on 16 vCPUs (AMD EPYC).", "r²SCAN single point with band energies, 2 runs (16 atoms, 6×6×6 k-mesh): 10 s (bands at 57 k-points) and 10 s (bands at 191 k-points) on 16 vCPUs.", "r²SCAN single point with band energies (16 atoms, 6×6×6 k-mesh, bands at 12 k-points): 8 s on 4 vCPUs (AMD EPYC).", "B3LYP single point with band energies, 2 runs (16 atoms, 4×4×4 k-mesh): 25 s (bands at 1 k-point) and 32 s (bands at 2 k-points) on 16 vCPUs (AMD EPYC).", "Together these used 2.1 vCPU-hours."]}}